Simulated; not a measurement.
{"formula": "Rh2HfIn", "space_group": "I4/mmm", "property": "orbital make-up of the electronic states", "method": {"name": "r²SCAN, with Löwdin's projections of the states", "program": "our DFT code", "known_error": "In our tests on 61 crystals, our DFT code and VASP agreed within 0.05 eV on a centre and 1 point on a share nine times in ten, but another choice of orbitals often changes a share by 10 to 60% of itself, and typically moves a centre by 0.1 eV, or by 0.3 for an early metal's d and 0.7 for a metal's p."}, "notes": ["Our DFT code projects the states on free atoms' orbitals, made orthogonal by Löwdin's method, and our own script averages over energy, so counts and shares are approximate.", "A shell's centre is the mean energy of the middle 80% of its filled states, over all its element's atoms, and its marks are the means around their 10% and 90% points. Its count includes its share of the bonds, so a formally empty shell has one too.", "Energies are from the Fermi level, and states are counted down to −12 eV, or −17 for Hf 5d, In 5s and In 5p. A shell may have gaps between its marks, so its centre is a mean and needn't be a level. Weight in a distant band can pull a mark far out, and the centre too.", "Densities of states are of both spins, and are converged to about 5%, except beside narrow peaks and in dips. Those at the Fermi level are averaged over about 0.1 eV, so beside a steep edge they take in its tail.", "The rest of the states lies in shells that aren't named, such as most elements' outer s, or in no orbital, as between the atoms. Most metals' empty p shells aren't projected on, so their neighbours' counts and shares take in part of that weight.", "These states are calculated without spin–orbit coupling, which would split Hf 5d and In 5p."], "values": {"filled_shells": {"Rh 4d": {"electrons_per_atom": 8.4, "centre_eV": -2.96, "lower_mark_eV": -4.6, "upper_mark_eV": -1.6}, "Hf 5d": {"electrons_per_atom": 2.8, "centre_eV": -3.21, "lower_mark_eV": -6.0, "upper_mark_eV": -0.9}, "In 5s": {"electrons_per_atom": 1.1, "centre_eV": -6.9, "lower_mark_eV": -8.5, "upper_mark_eV": -2.1}, "In 5p": {"electrons_per_atom": 2.3, "centre_eV": -3.7, "lower_mark_eV": -5.8, "upper_mark_eV": -0.9}}, "states_at_the_fermi_level_per_eV_per_atom": 0.28, "mean_states_per_eV_per_atom_in_ranges_from_the_fermi_level": {"−1.5 to 0 eV": 0.39, "−0.3 to 0 eV": 0.26, "0 to 0.3 eV": 0.35, "0 to 1.5 eV": 0.54}, "shares_at_the_fermi_level_percent": {"Rh 4d": 43, "Hf 5d": 28, "In 5p": 20, "In 5s": 1, "the rest": 7}, "states_at_the_fermi_level_per_eV_per_atom_of_its_element": {"Rh 4d": 0.24, "Hf 5d": 0.32, "In 5s": 0.014, "In 5p": 0.22}}, "structure": {"cell": {"a": 4.354, "c": 7.016}, "sites": [["Rh", "4d", 0, 0.5, 0.25], ["Hf", "2a", 0, 0, 0], ["In", "2b", 0, 0, 0.5]], "relaxed_in": "r²SCAN", "starting_structure": "a calculated one from the Open Quantum Materials Database"}, "ground_state": {"method": "r²SCAN", "program": "our DFT code", "energy_above_hull_meV_per_atom": 0, "magnetic_order": "none"}, "notes_on_the_results": {"notes": ["Within 1.5 eV of the Fermi level the density of states, per eV and atom and averaged over about 0.1 eV, is highest (0.91) at the lower end of that range. Within 1.5 eV of the Fermi level it is lowest (0.25) at −0.25 eV."]}, "run_times": {"this_property": ["Our DFT code, r²SCAN single point with density of states (4 atoms, 10×10×10 k-mesh, 19×19×19 k-mesh for the density of states): 34 s on 4 vCPUs (AMD EPYC)."]}}